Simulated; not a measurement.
{"formula": "NbCrFe", "space_group": "Imma", "property": "magnetic moments under pressure", "method": {"name": "r²SCAN, from cells of slightly less and more volume with the shape and atoms relaxed, at 0 K", "program": "dft", "known_error": "In our tests of r²SCAN on three strongly magnetic metals, the net moment's fall with pressure was within 12% of the measured one in two of them, but three times too small in YFe₂, and in 29 crystals whose d ln m/d ln V was 1 or more, another meta-GGA found no magnetic order in half, and typically differed by a factor of two in the rest."}, "notes": ["The remaining notes are on the crystal's structure and ground state.", "r²SCAN puts the magnetic metals Cr, Fe and Co too low in energy beside many of their compounds, so one that has been made can seem unstable, most of all where that element is among its competing phases.", "r²SCAN can give a metal moments that are too large, or that the real one lacks, and can choose the wrong order."], "caution": "The crystal's structure or ground state is in some doubt; see the notes after the results.", "values": {"log_moment_slope_with_log_volume": 2.43, "hydrostatic_bulk_modulus_GPa": 185}, "structure": {"cell": {"a": 4.797, "b": 4.864, "c": 7.037}, "sites": [["Nb", "4e", 0, 0.25, 0.6237], ["Cr", "4c", 0.25, 0.25, 0.25], ["Fe", "4a", 0, 0, 0]], "relaxed_in": "r²SCAN", "starting_structure": "a calculated one from the Alexandria database"}, "ground_state": {"method": "r²SCAN", "program": "dft", "energy_above_hull_meV_per_atom": 108, "magnetic_order": "antiferromagnetic"}, "notes_on_the_results": {"notes": ["With 2% less and more volume (steps of 0.02 in ln V), and the shape and atoms relaxed, in the same magnetic order, the pressure changes by +3.83 and −3.57 GPa, which is a bulk modulus of 185 GPa. Each 1% of volume changes a by 0.32%, b by 0.36% and c by 0.33%.", "The integral of the spin density's size, which is 1.16 μB per atom, changes by −5.07% when squeezed and by +4.64% when stretched, so d ln m/d ln V is 2.43.", "The remaining notes are on the crystal's structure and ground state.", "Another structure of this formula, one from the Materials Project in space group Amm2, lies 7 meV per atom below the crystal.", "In its magnetic order, a distortion strains the crystal by up to 1.5%, which is averaged out in the structure that is given."]}, "run_times": {"this_property": ["r²SCAN relaxation in a fixed cell, 9 runs (12 atoms, 540 k-points, spin-polarised): from 53 s (1 step) to 2.6 min (3 steps) on 16 vCPUs (Intel Xeon), summing to 13 min."]}}